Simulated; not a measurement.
{"formula": "ZrTeSe", "space_group": "P3m1", "property": "band gap", "method": {"name": "HSE06, without phonons or spin–orbit coupling, but for the values that name the coupling", "program": "dft", "known_error": "In our tests on 27 semiconductors to which it gave under 1 eV, HSE06 missed the measured gap by 0.2 eV on average."}, "notes": ["The change that spin–orbit coupling makes to the gap is from HSE06 made self-consistent with it.", "In our tests on 16 gaps under 4 eV, HSE06 with the coupling was 0.2 eV narrower than measured on average, and it can be 1 eV narrower in an ionic crystal."], "caution": "Some of these results are doubtful; see the notes after them.", "structure": {"cell": {"a": 3.892, "c": 6.49}, "sites": [["Zr", "1a", 0, 0, 0], ["Te", "1b", "1/3", "2/3", 0.2857], ["Se", "1c", "2/3", "1/3", 0.7734]], "relaxed_in": "r²SCAN+rVV10", "starting_structure": "a calculated one, made by putting other elements into a structure from the Materials Project or the Crystallography Open Database and relaxing it with the learned potential PET-OMat"}, "values": {"band_gap_eV": 0.17, "gap_type": "indirect", "valence_top_at": "Γ", "conduction_bottom_at": "L", "least_direct_gap_eV": 0.95, "least_direct_gap_at": "Γ", "band_gap_with_spin_orbit_eV": 0.0}, "ground_state": {"method": "r²SCAN+rVV10", "program": "dft", "energy_above_hull_meV_per_atom": 3, "band_gap_eV": 0.0, "band_gap_with_spin_orbit_eV": 0.0, "magnetic_order": "none"}, "notes_on_the_results": {"notes": ["With the coupling, any gap is under 0.05 eV.", "The remaining notes are on the crystal's structure and ground state.", "The ground state's bands, in r²SCAN+rVV10, touch or overlap only slightly, and that functional can close a real gap.", "Spin–orbit coupling takes the ground state's density of states at the Fermi level from 0.06 to 0.12 per eV per atom."]}, "run_times": {"this_property": ["HSE06 single point with band energies, 2 runs (3 atoms, 240 k-points): 16 s (bands at 2 k-points) and 21 s (bands at 3 k-points) on 16 vCPUs (AMD EPYC).", "HSE06+SOC single point with band energies (3 atoms, 240 k-points, bands at 1 k-point): 86 s on 16 vCPUs (AMD EPYC).", "Together these used 33 vCPU-minutes."]}}